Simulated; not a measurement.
{"formula": "LaY5In3", "space_group": "P6_3/mcm", "property": "relaxed structure and formation energy", "method": {"name": "r²SCAN", "program": "dft", "known_error": "On alloys and other crystals with few anions or none in our tests, it missed measured formation enthalpies by 0.05 eV per atom and volumes by 1.5% on average. Its competing phases and elements may have used any of our builds. Put on one zero, their energies agreed within 0.13 meV per atom in nine of ten, but about one magnetic run in fifty ended in another state."}, "notes": ["A learned potential took the relaxation's first steps, and DFT finished it. No distortion of lower symmetry was looked for, except any that an order of spins or orbitals brings, so the crystal may be unstable against one.", "The hull is built from a list of measured and predicted phases of these elements, in the same method. Most of those were relaxed by a learned potential and then loosely by DFT, which in a few left the potential's cell as it was.", "In our tests the cohesive energies of 22 transition metals missed by 0.4 eV per atom on average, and a compound carries its elements' errors in proportion.", "The states at the Fermi level are averaged over about 0.1 eV.", "A label such as Y1 counts that element's sites, in the structure's order.", "The formation energy is relative to double hcp La, hcp Y (ferromagnetic in r²SCAN, unlike the real metal; the moments lower that metal by about 40 meV per Y atom) and tetragonal In.", "Our list of phases has no other structure of this formula, so none was compared.", "r²SCAN can give a metal moments that are too large, or that the real one lacks, and can choose the wrong order."], "structure": {"cell": {"a": 9.406, "c": 6.822}, "sites": [["La", "2b", 0, 0, 0], ["Y", "4d", "1/3", "2/3", 0], ["Y", "6g", 0.3278, 0, 0.25], ["In", "6g", 0.6564, 0, 0.25]], "relaxed_in": "r²SCAN", "before_relaxation": {"source": "a calculated one from the Alexandria database", "space_group": "P6_3/mcm", "cell": {"a": 9.432, "c": 6.801}, "sites": [["La", "2b", 0, 0, 0], ["Y", "4d", "1/3", "2/3", 0], ["Y", "6g", 0.3289, 0, 0.25], ["In", "6g", 0.6574, 0, 0.25]]}}, "values": {"formation_energy_eV_per_atom": -0.488, "energy_above_hull_meV_per_atom": 10, "cohesive_energy_eV_per_atom": 4.01, "band_gap_eV": 0.0, "states_at_fermi_level_per_eV_per_atom": 0.77, "unenhanced_sommerfeld_coefficient_mJ_per_K2_per_mol_of_atoms": 1.81, "density_g_per_cm3": 5.9, "volume_Å3_per_atom": 29.04, "magnetic_order": "ferromagnetic", "kind_of_order_is_decided_in_this_method": true, "net_moment_μB_per_formula_unit": 2.62, "dimensions_of_bonding": 3, "is_polar": false, "nearest_neighbours_Å": {"Y–In": 3.09, "La–La": 3.41, "Y–Y": 3.41}, "neighbours": {"La": "2 La at 3.41 Å, 6 Y at 3.52 Å and 6 In at 3.65 Å", "Y1": "8 Y (2 at 3.41 and 6 at 3.59 Å) and 6 In at 3.53 Å", "Y2": "5 In (1 at 3.09, 2 at 3.16 and 2 at 3.41 Å), 2 La at 3.52 Å and 4 Y at 3.59 Å", "In": "9 Y at 3.09 to 3.53 Å and 2 La at 3.65 Å"}, "lowest_mixture_of_other_formulas": [{"formula": "Y2In", "space_group": "P6_3/mmc", "share_of_atoms": 0.667, "formation_energy_eV_per_atom": -0.495, "structure_is_from": "the Materials Project"}, {"formula": "Y3In2", "space_group": "I4/mcm", "share_of_atoms": 0.185, "formation_energy_eV_per_atom": -0.592, "structure_is_by_analogy": true}, {"formula": "La3In", "space_group": "P6_3/mmc", "share_of_atoms": 0.148, "formation_energy_eV_per_atom": -0.392, "structure_is_by_analogy": true}], "energy_above_that_mixture_meV_per_atom": 10}, "notes_on_the_results": {"notes": ["The La₃In in the mixture lies 6 meV per atom below a measured form, which is in space group Pm-3m (COD 1538828).", "The relaxed crystal is itself among the listed phases, one from Alexandria."]}, "run_times": {"relaxation_and_ground_state": ["The learned potential PET-MAD, first guess at the structure, which DFT may not use (18 atoms): 11 s on 4 vCPUs (AMD EPYC).", "r²SCAN single point, 2 runs (18 atoms): 21 s (150 k-points, light settings) and 33 s (36 k-points, spin-polarised) on 4 vCPUs (AMD EPYC).", "r²SCAN single point, 11 runs (18 atoms, spin-polarised): from 19 s to 80 s (both of those: 150 k-points, light settings) on 16 vCPUs (AMD EPYC), summing to 7.8 min.", "r²SCAN relaxation (18 atoms, 96 k-points, spin-polarised, 4 steps): 32 s on 16 vCPUs (AMD EPYC).", "r²SCAN single point with band energies (18 atoms, 216 k-points, bands at 68 k-points, spin-polarised): 73 s on 16 vCPUs (AMD EPYC).", "Together these used 2.6 vCPU-hours."]}}